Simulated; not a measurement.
{"series": "Guests put into the same voids of amorphous Ni₅₀Ta₅₀, in which only the guest changes", "guest": "Li", "host": "amorphous Ni₅₀Ta₅₀", "what": "One extra Li atom, put in turn into each cell's roomiest void and the roomiest that lies 4.5 Å or more from that, and the lowest way that was found out of the place in which it comes to rest. That can be the site of a host atom, which it has pushed away. These are single hops, often uphill or with neighbours moving too, and not a path across the film.", "method": "Plane-wave PAW DFT in our DFT code, in neutral cells at the host's own lattice, with a Gaussian smearing of 0.1 eV and no vibrational terms. r²SCAN relaxed the atoms to about 0.025 eV/Å, and ran climbing-image elastic bands to 0.06, at the one k-point (¼, ¼, ¼) and without the program's default test that a top has only one unstable direction. Its energies are single points with a search for lower electronic states, on a shifted 2×2×2 mesh, with a smooth cutoff centred on 510 eV, and are extrapolated to no smearing. PBEsol and RPBE have the same structures, scaled to the host's volume in that functional, with no relaxation or search of their own, so a very low barrier can come out negative. They start from r²SCAN's state, or for a foreign guest from V to Ni afresh, with a moment on it.", "search": "The learned potential PET-MAD-S 1.6 let the guest fall, up to six times, to any lower state that it found within 2 Å or behind a barrier under 0.3 eV. It then pulled it in up to 16 directions until it rested in a well 2 Å or more away, and relaxed up to six of those paths. r²SCAN ran up to four of the lowest. From r²SCAN's start, another learned potential then made bands to up to 32 points around the guest, and r²SCAN ran up to three of the lowest. Where r²SCAN met a lower start, both searches proposed again from there, for up to six rounds in all. r²SCAN's lowest band from the last start that moves the guest 1.8 Å or more is given, with any that ends in a well preferred.", "definitions": "The solution energy is the cell's with the guest, less the host's and that of an atom of the guest's element. Where the host relaxed to a lower state once the guest was taken out, that state is the reference (host_settled_by_eV). The barrier is the path's top over its start, and the top over the element is the sum of those two. Any settling of the glass along the path counts in its top and end. An element's reference is its crystal, relaxed in each functional: body-centred cubic Li. A rate is (kT/h) exp(−barrier/kT), with that prefactor assumed, for a guest that is already at the start. It ignores the hop back, and so is no rate of diffusion. Neighbours lie within 0.45 Å of the sum of the two covalent radii. Charges and volumes are Bader's, and are null where the program warned of unstable basins at or beside the guest, and for Be, whose charges proved erratic. Moments are Hirshfeld's, and in a host that is otherwise no magnet a small one on the cell alone may be an artefact. atoms_near lists those within 3.6 Å of the guest, by their x, y and z from it in Å. band is at the one k-point, and gives each image's distance of the guest from its start in Å, and its energy in eV. Of the other bands, an unfinished one was usually stopped as too high, so its top is no saddle, and one to no well ends under 0.05 eV below its top. band's_warnings are the program's own codes. estimated_change_at_a_relaxed_volume_eV comes from the pressures and the bulk modulus, and isn't included in any value.", "lab_check": "This missed its check. In 16 scored cases in glasses of metals alone, the main method's mean barrier was on average 48% from the measured activation energy of diffusion (Hahn et al., 1987; Dörner and Mehrer, 1991; Sharma et al., 1994; Faupel et al., 2003; Rigoni et al., 2024), and too low in all, where our mark was 20%. So these single hops' barriers and rates shouldn't be taken for those of long-range diffusion. Changes between guests in one glass were off by a mean of 0.18 eV, or 65% of their measured size, and 8 of the 8 over 0.3 eV had the right sign. Ag's mean barrier in CuZr was 32% over a doubtful measurement that we had set aside beforehand. No solution energy was checked.", "known_errors": "Sites differ, so in nitrides and carbides a case's mean solution energy has a standard error of about 0.24 eV (34% of its typical size), and its mean barrier one of 0.23 eV (18%). In other hosts those are 0.16 eV (26%) and 0.18 eV (16%). A missed path leaves a barrier too high, and a missed site leaves a solution energy too high and usually its barrier too low. A settling of the glass that no run exposed counts as binding, and leaves a solution energy too low. The later rounds of the search lowered the first round's top by over 0.1 eV in 161 of 791 voids. In 5% of hops the motion across the top is chiefly the host's, so the barrier of the guest's own step may differ. In 15 cases, a search twice as hard from another seed moved 90 solution energies by a mean of 0.24 eV (31% of their mean size): 22 down and 14 up by over 0.1 eV, and at worst by 2.0. It moved 88 barriers by a mean of 0.29 eV (22% of their mean size): 22 down and 24 up by over 0.1 eV, and at worst by 2.5. It moved those 15 cases' mean barriers by a mean of 0.16 eV (12% of their mean size). Going from the one k-point to the mesh moved 1309 barriers of voids and vacancies by a mean of 0.05 eV (5% of their mean size), and a 3×3×3 mesh then moved 16 voids' barriers by a mean of 0.02 eV (1% of their mean size). VASP's r²SCAN, on the same structures, differed from 23 barriers by a mean of 0.005 eV (0.5% of their mean size). The test of a top's order left 13 voids' barriers unchanged, 12 of them in metallic glasses. Three more, in trial cells of nitrides, gave no comparison, as the repeat found a lower start. No larger cell was tried.", "the_host": {"cells": "3 periodic cells with no surface, chosen from four or five for a low energy and no strong Bragg peak, though so small a cell can be partly ordered or demixed. Learned potentials quenched them from the melt (NEP89, under 1 GPa, at about 2 and 8 K/ps). The learned PET-MAD-S 1.6 annealed each briefly and kept whichever of 450 or more local disturbances, swaps of unlike atoms among them, lowered it, and r²SCAN relaxed it to about zero stress. Such a glass can still settle further, and a deposited film can be more porous, less pure or crystalline.", "atoms_in_a_cell": {"Ni": 50, "Ta": 50}, "in_r²SCAN_without_spin": {"density_g_cm3": 13.91, "one_cell's_rough_bulk_modulus_GPa": 230, "states_at_the_Fermi_level_per_eV_and_atom": 0.83, "mean_Bader_charges_e": {"Ni": -0.81, "Ta": 0.81}}}, "over_the_voids": {"solution_energy_eV": {"count": 6, "mean": {"r²SCAN": 1.2, "PBEsol": 1.16, "RPBE": 1.1}, "r²SCAN's_range": [0.74, 2.05], "r²SCAN's_standard_error": 0.18, "methods'_agreement_beyond_0.05_eV": {"on_each_member's_sign": {"agree": 6, "disagree": 0}, "on_each_pair's_order": {"agree": 10, "disagree": 0, "too_close_to_tell": 5}}}, "barrier_eV": {"count": 6, "mean": {"r²SCAN": 1.16, "PBEsol": 1.18, "RPBE": 1.11}, "r²SCAN's_range": [0.79, 1.75], "r²SCAN's_standard_error": 0.14, "methods'_agreement_beyond_0.05_eV": {"on_each_member's_sign": {"agree": 6, "disagree": 0}, "on_each_pair's_order": {"agree": 13, "disagree": 0, "too_close_to_tell": 2}}}, "top_over_the_element_eV": {"count": 6, "mean": {"r²SCAN": 2.35, "PBEsol": 2.34, "RPBE": 2.21}, "r²SCAN's_range": [1.79, 2.95], "r²SCAN's_standard_error": 0.18, "methods'_agreement_beyond_0.05_eV": {"on_each_member's_sign": {"agree": 6, "disagree": 0}, "on_each_pair's_order": {"agree": 15, "disagree": 0}}}}, "voids": [{"cell": 1, "solution_energy_eV": {"r²SCAN": 1.19, "PBEsol": 1.11, "RPBE": 1.12}, "barrier_eV": {"r²SCAN": 0.79, "PBEsol": 0.86, "RPBE": 0.83}, "top_over_the_element_eV": {"r²SCAN": 1.99, "PBEsol": 1.97, "RPBE": 1.95}, "end_over_start_eV": {"r²SCAN": 0.23, "PBEsol": 0.22, "RPBE": 0.22}, "log10_of_the_hop's_rate_per_s": {"100 °C": {"r²SCAN": 2.2, "PBEsol": 1.3, "RPBE": 1.7, "spread": 0.9}, "400 °C": {"r²SCAN": 7.2, "PBEsol": 6.7, "RPBE": 6.9, "spread": 0.5}}, "in_r²SCAN": {"start's_distance_from_the_void_Å": 1.2, "at_the_start": {"neighbours": {"Ni": {"count": 4, "shortest_Å": 2.21, "mean_Å": 2.42}, "Ta": {"count": 7, "shortest_Å": 2.52, "mean_Å": 2.82}}, "charge_e": 0.8, "volume_Å³": 2.7, "moment_μB": 0.0, "atoms_near": "Ni 0.87 -1.09 -1.71; Ni 0.83 1.41 -1.62; Ni -2.26 0.36 0.67; Ta 1.64 1.65 0.97; Ta -0.42 -0.74 2.43; Ta -1.62 -0.15 -2.12; Ta -1.23 -2.44 -0.36; Ni 2.68 0.06 -0.68; Ta 1.12 -2.41 1.10; Ta -1.07 2.31 1.61; Ni 2.56 -0.44 1.70; Ta -1.51 2.56 -1.42"}, "host_atoms_displaced_over_1_Å_at_the_start": {"Ni": 2}, "rise_in_the_cell's_pressure_on_insertion_GPa": 1.46, "estimated_change_at_a_relaxed_volume_eV": {"solution_energy": -0.04, "barrier": -0.02}, "at_the_top": {"neighbours": {"Ni": {"count": 4, "shortest_Å": 2.08, "mean_Å": 2.37}, "Ta": {"count": 6, "shortest_Å": 2.44, "mean_Å": 2.68}}, "charge_e": 0.79, "volume_Å³": 2.5, "moment_μB": 0.0, "atoms_near": "Ni -1.21 1.60 0.56; Ni 1.68 0.00 -1.38; Ta 0.80 0.32 2.28; Ni -2.22 -0.44 -0.97; Ta -0.22 -2.14 -1.23; Ta -0.47 0.73 -2.43; Ta 2.19 -1.43 0.77; Ta -2.10 -0.60 1.63; Ni 0.05 -2.18 1.73; Ta 2.25 2.13 0.40"}, "moving_most_across_the_top": "the guest", "at_the_end": {"neighbours": {"Ni": {"count": 5, "shortest_Å": 2.25, "mean_Å": 2.42}, "Ta": {"count": 5, "shortest_Å": 2.47, "mean_Å": 2.67}}, "charge_e": 0.8, "volume_Å³": 2.6, "moment_μB": 0.0}, "jump_Å": 2.63, "neighbours_left_behind": 5, "other_atoms_that_moved_over_1_Å": ["Ni 1.6", "Ta 1.6"], "band": [[0.0, 0.0], [0.3, 0.08], [0.6, 0.28], [1.1, 0.64], [1.6, 0.71], [2.0, 0.64], [2.4, 0.33], [2.6, 0.15]], "other_bands'_tops_eV": ["0.71", "0.71", "1.11 (unfinished)", "1.25 (unfinished)"], "moved_with_spin": false, "rise_in_the_cell's_pressure_from_start_to_top_GPa": 0.26}}, {"cell": 1, "took_the_site_of_a_host_atom": "Ni", "solution_energy_eV": {"r²SCAN": 1.04, "PBEsol": 1.01, "RPBE": 0.96}, "barrier_eV": {"r²SCAN": 1.75, "PBEsol": 1.72, "RPBE": 1.66}, "top_over_the_element_eV": {"r²SCAN": 2.79, "PBEsol": 2.73, "RPBE": 2.62}, "end_over_start_eV": {"r²SCAN": 0.3, "PBEsol": 0.29, "RPBE": 0.28}, "log10_of_the_hop's_rate_per_s": {"100 °C": {"r²SCAN": -10.8, "PBEsol": -10.4, "RPBE": -9.5, "spread": 1.3}, "400 °C": {"r²SCAN": 0.0, "PBEsol": 0.2, "RPBE": 0.7, "spread": 0.7}}, "in_r²SCAN": {"start's_distance_from_the_void_Å": 2.2, "at_the_start": {"neighbours": {"Ni": {"count": 5, "shortest_Å": 2.2, "mean_Å": 2.58}, "Ta": {"count": 7, "shortest_Å": 2.45, "mean_Å": 2.79}}, "charge_e": 0.8, "volume_Å³": 2.7, "moment_μB": 0.0, "atoms_near": "Ni 2.17 0.18 -0.33; Ni -1.10 -0.40 -2.08; Ta -1.24 -2.11 -0.07; Ni -0.21 2.40 0.67; Ta 1.00 0.84 2.25; Ta 0.69 1.82 -1.74; Ta -2.07 0.52 1.75; Ta -2.17 1.69 -0.75; Ni 1.37 -0.44 -2.48; Ta 2.01 -1.68 1.28; Ni 1.39 -2.35 -1.09; Ta -0.45 -1.89 2.72"}, "host_atoms_displaced_over_1_Å_at_the_start": {"Ni": 1}, "rise_in_the_cell's_pressure_on_insertion_GPa": 1.58, "estimated_change_at_a_relaxed_volume_eV": {"solution_energy": -0.05, "barrier": 0.0}, "at_the_top": {"neighbours": {"Ni": {"count": 4, "shortest_Å": 2.04, "mean_Å": 2.38}, "Ta": {"count": 6, "shortest_Å": 2.22, "mean_Å": 2.64}}, "charge_e": 0.77, "volume_Å³": 2.4, "moment_μB": 0.0, "atoms_near": "Ni 0.47 -1.11 -1.64; Ni 2.00 -0.45 0.60; Ta -1.39 1.73 -0.14; Ni 0.85 1.96 1.24; Ta 0.09 -2.41 0.68; Ta -0.85 0.22 2.39; Ta 1.82 1.50 -1.12; Ta -2.57 -0.90 0.27; Ni -0.40 1.67 -2.29; Ta -1.87 -0.32 -2.62; Ni 2.83 -0.68 -1.74; Ni -1.48 -2.71 -1.52"}, "moving_most_across_the_top": "the guest", "at_the_end": {"neighbours": {"Ni": {"count": 7, "shortest_Å": 2.33, "mean_Å": 2.65}, "Ta": {"count": 7, "shortest_Å": 2.61, "mean_Å": 2.87}}, "charge_e": 0.82, "volume_Å³": 2.8, "moment_μB": 0.0}, "jump_Å": 2.31, "neighbours_left_behind": 5, "other_atoms_that_moved_over_1_Å": ["Ni 2.6", "Ni 1.9"], "band": [[0.0, 0.0], [0.3, 0.11], [0.7, 0.62], [1.1, 1.56], [1.4, 1.76], [1.8, 1.68], [2.0, 1.64], [2.1, 1.34], [2.2, 0.6], [2.3, 0.36]], "other_bands'_tops_eV": ["1.76", "1.76", "2.25", "2.18 (unfinished)", "2.26 (unfinished)"], "moved_with_spin": false, "rise_in_the_cell's_pressure_from_start_to_top_GPa": 0.0}}, {"cell": 2, "took_the_site_of_a_host_atom": "Ni", "solution_energy_eV": {"r²SCAN": 0.74, "PBEsol": 0.75, "RPBE": 0.63}, "barrier_eV": {"r²SCAN": 1.06, "PBEsol": 1.09, "RPBE": 1.03}, "top_over_the_element_eV": {"r²SCAN": 1.79, "PBEsol": 1.83, "RPBE": 1.66}, "end_over_start_eV": {"r²SCAN": 0.99, "PBEsol": 0.96, "RPBE": 0.97}, "log10_of_the_hop's_rate_per_s": {"100 °C": {"r²SCAN": -1.4, "PBEsol": -1.8, "RPBE": -1.0, "spread": 0.8}, "400 °C": {"r²SCAN": 5.2, "PBEsol": 5.0, "RPBE": 5.5, "spread": 0.5}}, "in_r²SCAN": {"start's_distance_from_the_void_Å": 3.4, "at_the_start": {"neighbours": {"Ni": {"count": 7, "shortest_Å": 2.27, "mean_Å": 2.54}, "Ta": {"count": 6, "shortest_Å": 2.6, "mean_Å": 2.92}}, "charge_e": 0.82, "volume_Å³": 2.8, "moment_μB": 0.0, "cell's_moment_μB": 0.7, "atoms_near": "Ni 0.34 1.08 -1.97; Ni -2.00 -0.17 -1.12; Ni -1.51 -1.66 0.80; Ni -0.52 1.85 1.55; Ni 1.91 -0.16 1.73; Ta 0.85 -2.25 0.98; Ta 1.59 2.17 0.27; Ni -2.49 0.54 1.14; Ni 1.40 -1.87 -1.81; Ta 2.86 -0.06 -0.77; Ta -0.39 -0.42 2.96; Ta -1.71 2.53 -0.65; Ta -1.08 -2.65 -1.30; Ni -0.55 -0.84 -3.05"}, "host_atoms_displaced_over_1_Å_at_the_start": {"Ni": 1}, "rise_in_the_cell's_pressure_on_insertion_GPa": 1.83, "estimated_change_at_a_relaxed_volume_eV": {"solution_energy": -0.06, "barrier": 0.0}, "at_the_top": {"neighbours": {"Ni": {"count": 4, "shortest_Å": 2.13, "mean_Å": 2.21}, "Ta": {"count": 4, "shortest_Å": 2.59, "mean_Å": 2.66}}, "charge_e": 0.79, "volume_Å³": 2.6, "moment_μB": 0.0, "atoms_near": "Ni 1.09 0.34 1.79; Ni -0.81 -1.99 -0.06; Ni -1.30 1.76 -0.21; Ni -2.10 -0.22 -1.11; Ta 1.35 2.10 -0.71; Ta 0.12 -0.30 -2.62; Ta 2.03 -1.65 -0.32; Ta -1.68 -0.36 2.16; Ni 3.15 0.61 0.00; Ni -0.02 3.15 1.22; Ni -1.08 2.09 -2.59; Ta 1.22 -2.11 2.55"}, "moving_most_across_the_top": "the guest", "at_the_end": {"neighbours": {"Ni": {"count": 5, "shortest_Å": 2.17, "mean_Å": 2.38}, "Ta": {"count": 4, "shortest_Å": 2.37, "mean_Å": 2.61}}, "charge_e": 0.79, "volume_Å³": 2.5, "moment_μB": 0.0}, "jump_Å": 4.42, "neighbours_left_behind": 12, "other_atoms_that_moved_over_1_Å": ["Ni 2.3"], "band": [[0.0, 0.0], [0.6, 0.49], [1.2, 0.78], [2.0, 0.85], [2.9, 0.88], [3.8, 1.1], [4.4, 0.98]], "other_bands'_tops_eV": ["1.69", "2.11 (unfinished)", "2.24 (unfinished)", "2.62 (unfinished)"], "moved_with_spin": false, "rise_in_the_cell's_pressure_from_start_to_top_GPa": 0.05}}, {"cell": 2, "took_the_site_of_a_host_atom": "Ni", "solution_energy_eV": {"r²SCAN": 1.07, "PBEsol": 1.07, "RPBE": 1.07}, "barrier_eV": {"r²SCAN": 1.14, "PBEsol": 1.18, "RPBE": 1.02}, "top_over_the_element_eV": {"r²SCAN": 2.21, "PBEsol": 2.24, "RPBE": 2.08}, "end_over_start_eV": {"r²SCAN": -0.4, "PBEsol": -0.43, "RPBE": -0.41}, "log10_of_the_hop's_rate_per_s": {"100 °C": {"r²SCAN": -2.6, "PBEsol": -3.0, "RPBE": -0.8, "spread": 2.2}, "400 °C": {"r²SCAN": 4.6, "PBEsol": 4.3, "RPBE": 5.5, "spread": 1.2}}, "in_r²SCAN": {"start's_distance_from_the_void_Å": 1.7, "at_the_start": {"neighbours": {"Ni": {"count": 4, "shortest_Å": 2.27, "mean_Å": 2.48}, "Ta": {"count": 7, "shortest_Å": 2.66, "mean_Å": 2.84}}, "charge_e": 0.81, "volume_Å³": 2.8, "moment_μB": 0.0, "atoms_near": "Ni -1.36 1.22 -1.35; Ni 1.36 -0.50 1.90; Ni -0.30 2.47 0.17; Ta -0.88 0.74 2.40; Ta 0.83 -2.41 -1.00; Ni 1.56 1.74 1.46; Ta 0.97 0.98 -2.47; Ta 2.81 -0.39 -0.11; Ta -2.67 -0.85 0.79; Ta -0.51 -2.17 1.93; Ta -1.42 -1.15 -2.32; Ta -3.00 1.94 0.35"}, "host_atoms_displaced_over_1_Å_at_the_start": {"Ni": 1, "Ta": 1}, "rise_in_the_cell's_pressure_on_insertion_GPa": 1.83, "estimated_change_at_a_relaxed_volume_eV": {"solution_energy": -0.06, "barrier": -0.04}, "at_the_top": {"neighbours": {"Ni": {"count": 4, "shortest_Å": 2.04, "mean_Å": 2.22}, "Ta": {"count": 4, "shortest_Å": 2.58, "mean_Å": 2.74}}, "charge_e": 0.8, "volume_Å³": 2.7, "moment_μB": 0.0, "atoms_near": "Ni -1.05 -1.74 0.17; Ni -1.07 1.88 -0.14; Ni 0.58 1.17 1.76; Ni 0.85 -1.29 1.97; Ta 0.57 0.11 -2.51; Ta 1.59 2.14 -0.49; Ta 2.39 -1.31 0.00; Ta -1.41 -0.26 2.56; Ta -1.83 -1.98 -2.16; Ta 0.46 -3.33 -0.87; Ta -3.37 0.93 0.45; Ni -0.67 2.47 -2.44"}, "moving_most_across_the_top": "the guest", "at_the_end": {"neighbours": {"Ni": {"count": 5, "shortest_Å": 2.16, "mean_Å": 2.31}, "Ta": {"count": 5, "shortest_Å": 2.56, "mean_Å": 2.77}}, "charge_e": 0.8, "volume_Å³": 2.5, "moment_μB": 0.0}, "jump_Å": 2.22, "neighbours_left_behind": 6, "other_atoms_that_moved_over_1_Å": ["Ni 2.4"], "band": [[0.0, 0.0], [0.4, 0.24], [1.0, 0.74], [1.4, 0.93], [1.6, 0.72], [1.3, 0.92], [1.0, 1.08], [1.1, 0.8], [1.8, 0.16], [2.1, -0.1], [2.2, -0.38]], "other_bands'_tops_eV": ["1.08", "1.18", "1.61 (unfinished)", "1.83 (unfinished)", "1.32 (unfinished)"], "moved_with_spin": false, "rise_in_the_cell's_pressure_from_start_to_top_GPa": 0.48}}, {"cell": 3, "solution_energy_eV": {"r²SCAN": 1.1, "PBEsol": 1.1, "RPBE": 0.98}, "barrier_eV": {"r²SCAN": 1.28, "PBEsol": 1.29, "RPBE": 1.28}, "top_over_the_element_eV": {"r²SCAN": 2.39, "PBEsol": 2.39, "RPBE": 2.26}, "end_over_start_eV": {"r²SCAN": 1.12, "PBEsol": 1.12, "RPBE": 1.11}, "log10_of_the_hop's_rate_per_s": {"100 °C": {"r²SCAN": -4.4, "PBEsol": -4.5, "RPBE": -4.3, "spread": 0.2}, "400 °C": {"r²SCAN": 3.5, "PBEsol": 3.5, "RPBE": 3.6, "spread": 0.1}}, "in_r²SCAN": {"start's_distance_from_the_void_Å": 0.8, "at_the_start": {"neighbours": {"Ni": {"count": 7, "shortest_Å": 2.13, "mean_Å": 2.54}, "Ta": {"count": 4, "shortest_Å": 2.47, "mean_Å": 2.6}}, "charge_e": 0.8, "volume_Å³": 2.6, "moment_μB": 0.0, "atoms_near": "Ni -0.82 1.91 -0.47; Ni -0.33 -0.69 -2.13; Ni -1.07 -1.17 1.69; Ta 1.01 0.70 2.15; Ni 1.74 1.87 -0.09; Ta 2.26 -0.63 -1.05; Ta -2.51 -0.70 -0.37; Ta -0.24 -2.68 -0.38; Ni -2.21 1.00 1.35; Ni 1.46 -1.95 1.42; Ni 0.61 1.78 -2.27; Ta -1.89 1.33 -2.66"}, "host_atoms_displaced_over_1_Å_at_the_start": {}, "rise_in_the_cell's_pressure_on_insertion_GPa": 1.65, "estimated_change_at_a_relaxed_volume_eV": {"solution_energy": -0.05, "barrier": -0.02}, "at_the_top": {"neighbours": {"Ni": {"count": 3, "shortest_Å": 1.92, "mean_Å": 2.13}, "Ta": {"count": 6, "shortest_Å": 2.51, "mean_Å": 2.73}}, "charge_e": 0.78, "volume_Å³": 2.5, "moment_μB": 0.0, "atoms_near": "Ni -1.30 -1.19 0.77; Ni 1.73 -0.25 -1.06; Ni -0.04 -1.66 -1.76; Ta 1.41 2.07 0.21; Ta -0.15 1.04 -2.33; Ta 0.52 0.41 2.55; Ta -1.43 2.06 0.82; Ta 1.37 -2.09 1.27; Ni 2.86 0.18 0.97; Ni -2.01 0.24 2.47; Ta -2.54 -1.20 -1.53; Ni -3.36 0.26 0.49; Ta -0.81 -3.43 -0.17"}, "moving_most_across_the_top": "the guest", "at_the_end": {"neighbours": {"Ni": {"count": 4, "shortest_Å": 2.04, "mean_Å": 2.19}, "Ta": {"count": 7, "shortest_Å": 2.54, "mean_Å": 2.85}}, "charge_e": 0.79, "volume_Å³": 2.5, "moment_μB": 0.0}, "jump_Å": 3.67, "neighbours_left_behind": 8, "other_atoms_that_moved_over_1_Å": ["Ni 1.2", "Ni 1.2"], "band": [[0.0, 0.0], [0.4, 0.1], [0.8, 0.34], [1.4, 0.6], [1.9, 0.83], [2.5, 1.21], [3.0, 1.36], [3.3, 1.34], [3.5, 1.29], [3.7, 1.24]], "other_bands'_tops_eV": ["2.19", "1.50 (unfinished)", "1.68 (unfinished)", "2.09 (unfinished)", "2.12 (unfinished)"], "moved_with_spin": false, "rise_in_the_cell's_pressure_from_start_to_top_GPa": 0.23}}, {"cell": 3, "solution_energy_eV": {"r²SCAN": 2.05, "PBEsol": 1.93, "RPBE": 1.86}, "barrier_eV": {"r²SCAN": 0.9, "PBEsol": 0.96, "RPBE": 0.83}, "top_over_the_element_eV": {"r²SCAN": 2.95, "PBEsol": 2.89, "RPBE": 2.69}, "end_over_start_eV": {"r²SCAN": -0.33, "PBEsol": -0.27, "RPBE": -0.32}, "log10_of_the_hop's_rate_per_s": {"100 °C": {"r²SCAN": 0.8, "PBEsol": 0.0, "RPBE": 1.7, "spread": 1.7}, "400 °C": {"r²SCAN": 6.4, "PBEsol": 6.0, "RPBE": 7.0, "spread": 1.0}}, "in_r²SCAN": {"start's_distance_from_the_void_Å": 0.4, "at_the_start": {"neighbours": {"Ni": {"count": 5, "shortest_Å": 2.13, "mean_Å": 2.33}, "Ta": {"count": 4, "shortest_Å": 2.29, "mean_Å": 2.4}}, "charge_e": 0.77, "volume_Å³": 2.3, "moment_μB": 0.0, "atoms_near": "Ni -1.75 -1.20 -0.22; Ni -0.49 -0.66 2.03; Ta 1.12 -1.99 0.11; Ta -0.01 1.40 -1.92; Ni 2.09 0.04 -1.17; Ni 2.01 -0.03 1.33; Ta 0.92 2.11 0.81; Ta -2.09 1.30 0.49; Ni 0.20 -1.28 -2.18; Ni -1.86 -0.21 -2.59; Ni -0.90 -3.02 1.09; Ni -0.85 1.73 2.76"}, "host_atoms_displaced_over_1_Å_at_the_start": {}, "rise_in_the_cell's_pressure_on_insertion_GPa": 1.28, "estimated_change_at_a_relaxed_volume_eV": {"solution_energy": -0.03, "barrier": -0.05}, "at_the_top": {"neighbours": {"Ni": {"count": 5, "shortest_Å": 2.01, "mean_Å": 2.49}, "Ta": {"count": 7, "shortest_Å": 2.31, "mean_Å": 2.96}}, "charge_e": 0.8, "volume_Å³": 2.7, "moment_μB": 0.0, "atoms_near": "Ni 1.06 -0.70 1.55; Ni -0.43 -1.31 -1.65; Ta -1.03 1.99 -0.58; Ni 0.28 1.92 1.73; Ta 2.05 -1.59 -0.83; Ni 0.11 -2.73 0.22; Ta -2.24 -1.18 1.27; Ni -2.08 1.32 1.64; Ta 2.03 2.17 -0.16; Ta 0.99 1.33 -2.69; Ni 3.14 0.14 0.47; Ta -2.67 -0.31 -1.95; Ta -0.38 0.18 3.37; Ni -0.36 -2.39 2.63"}, "moving_most_across_the_top": "the guest", "at_the_end": {"neighbours": {"Ni": {"count": 6, "shortest_Å": 2.15, "mean_Å": 2.4}, "Ta": {"count": 6, "shortest_Å": 2.36, "mean_Å": 3.0}}, "charge_e": 0.8, "volume_Å³": 2.6, "moment_μB": 0.0}, "jump_Å": 2.74, "neighbours_left_behind": 5, "other_atoms_that_moved_over_1_Å": ["Ta 1.0"], "band": [[0.0, 0.0], [0.2, 0.11], [0.6, 0.5], [1.0, 0.79], [1.4, 0.93], [2.0, 0.74], [2.3, 0.48], [2.6, 0.12], [2.7, -0.18], [2.7, -0.3]], "other_bands'_tops_eV": ["0.93", "1.03", "1.12", "1.19", "1.10 (unfinished)"], "moved_with_spin": false, "rise_in_the_cell's_pressure_from_start_to_top_GPa": 0.78}}], "run_times": ["a search for paths on the learned potential PET-MAD-S 1.6 (101 atoms): 4,578 s on 16 vCPUs (AMD EPYC).", "r²SCAN relaxations and elastic bands in our DFT code, for a guest in a void, 12 runs (101 atoms): 55 to 122 s each on one H100.", "searches for saddles and their ends with a learned potential, and not DFT, 6 runs (101 atoms): 55 to 165 s each on one shared H100.", "searches for lower electronic states, and single points in r²SCAN, PBEsol and RPBE, in our DFT code, 7 runs (100 to 101 atoms): 60 to 268 s each on one H100.", "r²SCAN relaxation of an element's crystal in our DFT code (1 atoms): 8 s on 8 vCPUs (AMD EPYC).", "PBEsol relaxation of an element's crystal in our DFT code (1 atoms): 7 s on 8 vCPUs (AMD EPYC).", "RPBE relaxation of an element's crystal in our DFT code (1 atoms): 6 s on 8 vCPUs (AMD EPYC).", "searches for lower electronic states, and single points in r²SCAN, PBEsol and RPBE, in our DFT code, 2 runs (100 atoms): 58 to 72 s each on one H200."]}